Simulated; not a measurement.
{"material": "amorphous Hf₀.₈Mg₀.₂O₁.₃₁N₀.₃₃ on GaN", "family": "amorphous insulators on GaN and silicon carbide", "design": {"channel": "GaN", "host": "Hf", "guest": "Mg", "share": 0.2, "nitrogen": 0.2}, "what": "one periodic stack of amorphous Hf₀.₈Mg₀.₂O₁.₃₁N₀.₃₃ and GaN(0001), with two interfaces", "formula": "Ga120Hf35Mg9H18N136O64", "method": "Quenched from the melt with the learned potential PET-MAD, and partly relaxed in r²SCAN with the channel's inner planes held. The barriers use this stack's line-up, HSE06 edges for the channel, and dielectric-dependent PBE0 edges for the vibrating glass. The channel is two mirrored halves, whose backs are capped with hydrogen and face each other across a gap.", "check_against_measurements": {"summary": "Barriers for holes were compared with 18 photoemission values from three groups, mostly of simple oxides on GaN. A change of insulator within one group's values was 0.63 eV off, against 1.03 eV for predicting no change, but among the metal oxides alone it was hardly better than predicting no change. Barriers for electrons failed the same check (1.6 eV off, no better than no change), and oxynitrides, the interface's own dipole and the other properties are unchecked.", "properties": {"barrier for holes": {"bar": "missed, with an error in a change of 0.63 eV, where 0.5 was allowed and predicting no change gives 1.03", "least_change_taken_as_resolved": "0.65 eV"}}, "failed": {"barrier for electrons": "an error in a change of 1.63 eV, against a bar of 0.50 and 1.60 for predicting no change"}}, "known_limit": "Against 12 measured cases on GaN and SiC, ten of this method's conduction edges were within about 0.8 eV, as often high as low. MgO's was about 3 eV too low, and that of an oxide of Al and Ti 1.5 eV too high. So a change in the barrier for electrons between insulators was no better than predicting none.", "caveats": ["By our own rule, a cell is partly crystallised if its cations' strongest Bragg peak is over half a perfect crystal's. Glassy ones have 0.15 to 0.4 of it, and some lie between.", "The hybrid's gaps of these glasses can miss those of real films by about 2 eV either way. Silica's is 9.9 eV against a measured 8.9 (Afanas'ev and Stesmans, 2000), and MgO's barriers on GaN are 2.3 eV for holes and 0.1 for electrons, against a measured 1.2 and 2.8 (Supardan and colleagues, 2019)."], "against_photoemission": "This very pair wasn't compared. In the check's HfO₂ on GaN, the barrier for holes is 0.31 eV above the median of 2 series of measurements (whose values span 1.3 eV). Nitrogen moves the valence edge, and this design may miss by another amount.", "quench_ps": 13.8, "partly_crystallised": false, "strongest_bragg_peak_of_the_cations": 0.212, "barriers_ev": {"electrons": 1.77, "holes": -0.102}, "r2scan_gap_at_one_k_point_ev": 1.553, "largest_force_left_ev_angstrom": 0.05, "structure_from_learned_potential": {"lattice_angstrom": [[9.567, 5.524, 0.0], [-9.567, 5.524, 0.0], [0.0, 0.0, 46.668]], "sites_fractional": [["Ga", 0.9972, 0.4989, 0.6028], ["Ga", 0.1658, 0.8357, 0.5941], ["Ga", 0.9994, 0.0057, 0.6033], ["Ga", 0.168, 0.3394, 0.6015], ["Ga", 0.3293, 0.6662, 0.5989], ["Ga", 0.3357, 0.1735, 0.598], ["Ga", 0.5028, 0.5049, 0.602], ["Ga", 0.6628, 0.8316, 0.5986], ["Ga", 0.4964, 0.0, 0.6043], ["Ga", 0.6658, 0.3358, 0.6007], ["Ga", 0.8315, 0.666, 0.6023], ["Ga", 0.8319, 0.1683, 0.6024], ["N", 0.1607, 0.6659, 0.5871], ["N", 0.3332, 0.0029, 0.587], ["N", 0.1642, 0.169, 0.5879], ["N", 0.3347, 0.5019, 0.5871], ["N", 0.4952, 0.8356, 0.587], ["N", 0.5028, 0.3384, 0.5865], ["N", 0.669, 0.6689, 0.5865], ["N", 0.8341, 0.0025, 0.5883], ["N", 0.6634, 0.1656, 0.5885], ["N", 0.8338, 0.5004, 0.5876], ["N", 0.9988, 0.8385, 0.5889], ["N", 0.9992, 0.3338, 0.5879], ["Ga", 0.1653, 0.6645, 0.5446], ["Ga", 0.3357, 0.0016, 0.5446], ["Ga", 0.1655, 0.1668, 0.5457], ["Ga", 0.334, 0.4995, 0.5454], ["Ga", 0.4995, 0.8343, 0.5454], ["Ga", 0.5017, 0.3353, 0.5451], ["Ga", 0.6667, 0.6662, 0.5453], ["Ga", 0.8338, 0.0011, 0.5459], ["Ga", 0.6663, 0.1663, 0.5463], ["Ga", 0.8337, 0.4999, 0.5459], ["Ga", 0.9974, 0.834, 0.5454], ["Ga", 0.9997, 0.3331, 0.546], ["N", 0.0, 0.5, 0.5318], ["N", 0.1667, 0.8333, 0.5318], ["N", 0.0, 0.0, 0.5318], ["N", 0.1667, 0.3333, 0.5318], ["N", 0.3333, 0.6667, 0.5318], ["N", 0.3333, 0.1667, 0.5318], ["N", 0.5, 0.5, 0.5318], ["N", 0.6667, 0.8333, 0.5318], ["N", 0.5, 0.0, 0.5318], ["N", 0.6667, 0.3333, 0.5318], ["N", 0.8333, 0.6667, 0.5318], ["N", 0.8333, 0.1667, 0.5318], ["Ga", 0.0, 0.5, 0.4899], ["Ga", 0.1667, 0.8333, 0.4899], ["Ga", 0.0, 0.0, 0.4899], ["Ga", 0.1667, 0.3333, 0.4899], ["Ga", 0.3333, 0.6667, 0.4899], ["Ga", 0.3333, 0.1667, 0.4899], ["Ga", 0.5, 0.5, 0.4899], ["Ga", 0.6667, 0.8333, 0.4899], ["Ga", 0.5, 0.0, 0.4899], ["Ga", 0.6667, 0.3333, 0.4899], ["Ga", 0.8333, 0.6667, 0.4899], ["Ga", 0.8333, 0.1667, 0.4899], ["N", 0.1667, 0.6667, 0.4762], ["N", 0.3333, 1.0, 0.4762], ["N", 0.1667, 0.1667, 0.4762], ["N", 0.3333, 0.5, 0.4762], ["N", 0.5, 0.8333, 0.4762], ["N", 0.5, 0.3333, 0.4762], ["N", 0.6667, 0.6667, 0.4762], ["N", 0.8333, 1.0, 0.4762], ["N", 0.6667, 0.1667, 0.4762], ["N", 0.8333, 0.5, 0.4762], ["N", 0.0, 0.8333, 0.4762], ["N", 1.0, 0.3333, 0.4762], ["Ga", 0.1667, 0.6667, 0.4343], ["Ga", 0.3333, 1.0, 0.4343], ["Ga", 0.1667, 0.1667, 0.4343], ["Ga", 0.3333, 0.5, 0.4343], ["Ga", 0.5, 0.8333, 0.4343], ["Ga", 0.5, 0.3333, 0.4343], ["Ga", 0.6667, 0.6667, 0.4343], ["Ga", 0.8333, 1.0, 0.4343], ["Ga", 0.6667, 0.1667, 0.4343], ["Ga", 0.8333, 0.5, 0.4343], ["Ga", 0.0, 0.8333, 0.4343], ["Ga", 1.0, 0.3333, 0.4343], ["N", 0.0, 0.5, 0.4205], ["N", 0.1667, 0.8333, 0.4205], ["N", 0.0, 0.0, 0.4205], ["N", 0.1667, 0.3333, 0.4205], ["N", 0.3333, 0.6667, 0.4205], ["N", 0.3333, 0.1667, 0.4205], ["N", 0.5, 0.5, 0.4205], ["N", 0.6667, 0.8333, 0.4205], ["N", 0.5, 0.0, 0.4205], ["N", 0.6667, 0.3333, 0.4205], ["N", 0.8333, 0.6667, 0.4205], ["N", 0.8333, 0.1667, 0.4205], ["Ga", 0.0, 0.5, 0.3786], ["Ga", 0.1667, 0.8333, 0.3786], ["Ga", 0.0, 0.0, 0.3786], ["Ga", 0.1667, 0.3333, 0.3786], ["Ga", 0.3333, 0.6667, 0.3786], ["Ga", 0.3333, 0.1667, 0.3786], ["Ga", 0.5, 0.5, 0.3786], ["Ga", 0.6667, 0.8333, 0.3786], ["Ga", 0.5, 0.0, 0.3786], ["Ga", 0.6667, 0.3333, 0.3786], ["Ga", 0.8333, 0.6667, 0.3786], ["Ga", 0.8333, 0.1667, 0.3786], ["N", 0.1667, 0.6667, 0.3649], ["N", 0.3333, 1.0, 0.3649], ["N", 0.1667, 0.1667, 0.3649], ["N", 0.3333, 0.5, 0.3649], ["N", 0.5, 0.8333, 0.3649], ["N", 0.5, 0.3333, 0.3649], ["N", 0.6667, 0.6667, 0.3649], ["N", 0.8333, 1.0, 0.3649], ["N", 0.6667, 0.1667, 0.3649], ["N", 0.8333, 0.5, 0.3649], ["N", 0.0, 0.8333, 0.3649], ["N", 1.0, 0.3333, 0.3649], ["H", 0.3333, 1.0, 0.343], ["H", 0.1667, 0.1667, 0.343], ["H", 0.3333, 0.5, 0.343], ["H", 0.5, 0.8333, 0.343], ["H", 0.6667, 0.6667, 0.343], ["H", 0.6667, 0.1667, 0.343], ["H", 0.8333, 0.5, 0.343], ["H", 0.0, 0.8333, 0.343], ["H", 1.0, 0.3333, 0.343], ["Ga", 0.0043, 0.4998, 0.0002], ["Ga", 0.169, 0.8282, 0.9993], ["Ga", 0.0013, 0.9972, 0.0085], ["Ga", 0.1677, 0.3324, 0.0001], ["Ga", 0.3373, 0.6638, 0.9982], ["Ga", 0.331, 0.1563, 0.9982], ["Ga", 0.4979, 0.4932, 0.0002], ["Ga", 0.6684, 0.8261, 0.0008], ["Ga", 0.5003, 0.9937, 0.0026], ["Ga", 0.665, 0.3281, 0.0007], ["Ga", 0.8315, 0.6615, 0.9987], ["Ga", 0.8343, 0.1655, 0.0013], ["N", 0.1695, 0.6644, 0.014], ["N", 0.3323, 0.994, 0.0139], ["N", 0.1692, 0.1639, 0.0142], ["N", 0.3343, 0.4955, 0.0142], ["N", 0.5043, 0.8293, 0.0143], ["N", 0.497, 0.3248, 0.0136], ["N", 0.6665, 0.6596, 0.0135], ["N", 0.8338, 0.9984, 0.0146], ["N", 0.6681, 0.1643, 0.0145], ["N", 0.8332, 0.497, 0.013], ["N", 0.9979, 0.8274, 0.0134], ["N", 0.0002, 0.3309, 0.014], ["Ga", 0.1678, 0.6664, 0.0553], ["Ga", 0.3327, 0.9995, 0.0556], ["Ga", 0.1696, 0.169, 0.0565], ["Ga", 0.334, 0.5003, 0.0554], ["Ga", 0.4996, 0.8318, 0.0558], ["Ga", 0.4996, 0.3323, 0.0554], ["Ga", 0.6665, 0.6652, 0.0555], ["Ga", 0.8316, 1.0, 0.0569], ["Ga", 0.6669, 0.1669, 0.0562], ["Ga", 0.8335, 0.4995, 0.0553], ["Ga", 0.9998, 0.83, 0.0563], ["Ga", 0.0006, 0.3337, 0.0557], ["N", 0.0, 0.5, 0.0694], ["N", 0.1667, 0.8333, 0.0694], ["N", 0.0, 0.0, 0.0694], ["N", 0.1667, 0.3333, 0.0694], ["N", 0.3333, 0.6667, 0.0694], ["N", 0.3333, 0.1667, 0.0694], ["N", 0.5, 0.5, 0.0694], ["N", 0.6667, 0.8333, 0.0694], ["N", 0.5, 0.0, 0.0694], ["N", 0.6667, 0.3333, 0.0694], ["N", 0.8333, 0.6667, 0.0694], ["N", 0.8333, 0.1667, 0.0694], ["Ga", 0.0, 0.5, 0.1113], ["Ga", 0.1667, 0.8333, 0.1113], ["Ga", 0.0, 0.0, 0.1113], ["Ga", 0.1667, 0.3333, 0.1113], ["Ga", 0.3333, 0.6667, 0.1113], ["Ga", 0.3333, 0.1667, 0.1113], ["Ga", 0.5, 0.5, 0.1113], ["Ga", 0.6667, 0.8333, 0.1113], ["Ga", 0.5, 0.0, 0.1113], ["Ga", 0.6667, 0.3333, 0.1113], ["Ga", 0.8333, 0.6667, 0.1113], ["Ga", 0.8333, 0.1667, 0.1113], ["N", 0.1667, 0.6667, 0.125], ["N", 0.3333, 1.0, 0.125], ["N", 0.1667, 0.1667, 0.125], ["N", 0.3333, 0.5, 0.125], ["N", 0.5, 0.8333, 0.125], ["N", 0.5, 0.3333, 0.125], ["N", 0.6667, 0.6667, 0.125], ["N", 0.8333, 1.0, 0.125], ["N", 0.6667, 0.1667, 0.125], ["N", 0.8333, 0.5, 0.125], ["N", 0.0, 0.8333, 0.125], ["N", 1.0, 0.3333, 0.125], ["Ga", 0.1667, 0.6667, 0.167], ["Ga", 0.3333, 1.0, 0.167], ["Ga", 0.1667, 0.1667, 0.167], ["Ga", 0.3333, 0.5, 0.167], ["Ga", 0.5, 0.8333, 0.167], ["Ga", 0.5, 0.3333, 0.167], ["Ga", 0.6667, 0.6667, 0.167], ["Ga", 0.8333, 1.0, 0.167], ["Ga", 0.6667, 0.1667, 0.167], ["Ga", 0.8333, 0.5, 0.167], ["Ga", 0.0, 0.8333, 0.167], ["Ga", 1.0, 0.3333, 0.167], ["N", 0.0, 0.5, 0.1807], ["N", 0.1667, 0.8333, 0.1807], ["N", 0.0, 0.0, 0.1807], ["N", 0.1667, 0.3333, 0.1807], ["N", 0.3333, 0.6667, 0.1807], ["N", 0.3333, 0.1667, 0.1807], ["N", 0.5, 0.5, 0.1807], ["N", 0.6667, 0.8333, 0.1807], ["N", 0.5, 0.0, 0.1807], ["N", 0.6667, 0.3333, 0.1807], ["N", 0.8333, 0.6667, 0.1807], ["N", 0.8333, 0.1667, 0.1807], ["Ga", 0.0, 0.5, 0.2226], ["Ga", 0.1667, 0.8333, 0.2226], ["Ga", 0.0, 0.0, 0.2226], ["Ga", 0.1667, 0.3333, 0.2226], ["Ga", 0.3333, 0.6667, 0.2226], ["Ga", 0.3333, 0.1667, 0.2226], ["Ga", 0.5, 0.5, 0.2226], ["Ga", 0.6667, 0.8333, 0.2226], ["Ga", 0.5, 0.0, 0.2226], ["Ga", 0.6667, 0.3333, 0.2226], ["Ga", 0.8333, 0.6667, 0.2226], ["Ga", 0.8333, 0.1667, 0.2226], ["N", 0.1667, 0.6667, 0.2363], ["N", 0.3333, 1.0, 0.2363], ["N", 0.1667, 0.1667, 0.2363], ["N", 0.3333, 0.5, 0.2363], ["N", 0.5, 0.8333, 0.2363], ["N", 0.5, 0.3333, 0.2363], ["N", 0.6667, 0.6667, 0.2363], ["N", 0.8333, 1.0, 0.2363], ["N", 0.6667, 0.1667, 0.2363], ["N", 0.8333, 0.5, 0.2363], ["N", 0.0, 0.8333, 0.2363], ["N", 1.0, 0.3333, 0.2363], ["H", 0.3333, 1.0, 0.2582], ["H", 0.1667, 0.1667, 0.2582], ["H", 0.3333, 0.5, 0.2582], ["H", 0.5, 0.8333, 0.2582], ["H", 0.6667, 0.6667, 0.2582], ["H", 0.6667, 0.1667, 0.2582], ["H", 0.8333, 0.5, 0.2582], ["H", 0.0, 0.8333, 0.2582], ["H", 1.0, 0.3333, 0.2582], ["O", 0.0556, 0.7024, 0.7543], ["Hf", 0.4911, 0.8228, 0.6602], ["O", 0.5038, 0.3147, 0.9154], ["N", 0.0462, 0.4499, 0.7483], ["O", 0.8309, 0.1576, 0.9603], ["Mg", 0.8422, 0.3363, 0.9407], ["Hf", 0.0474, 0.2861, 0.7269], ["O", 0.9862, 0.3242, 0.9114], ["O", 0.6861, 0.0348, 0.864], ["N", 0.1563, 0.1693, 0.911], ["Hf", 0.4233, 0.7867, 0.819], ["Hf", 0.0009, 0.4775, 0.8801], ["Mg", 0.197, 0.5262, 0.9391], ["O", 0.4228, 0.965, 0.7253], ["N", 0.6466, 0.9206, 0.691], ["Hf", 0.209, 0.1905, 0.7827], ["Hf", 0.5764, 0.7342, 0.7148], ["O", 0.6635, 0.3307, 0.6417], ["Hf", 0.6555, 0.9638, 0.9394], ["O", 0.4263, 0.2426, 0.7398], ["Hf", 0.0145, 0.6734, 0.9343], ["N", 0.6505, 0.1983, 0.6925], ["O", 0.6525, 0.6387, 0.9109], ["N", 0.4003, 0.6402, 0.6901], ["O", 0.6186, 0.8404, 0.8085], ["O", 0.3105, 0.6635, 0.6383], ["O", 0.1889, 0.3506, 0.6414], ["O", 0.6347, 0.105, 0.9135], ["N", 0.7997, 0.7906, 0.7678], ["O", 0.6642, 0.2097, 0.7511], ["Hf", 0.9802, 0.8022, 0.8589], ["O", 0.8402, 0.995, 0.9164], ["O", 0.8376, 0.6551, 0.6406], ["O", 0.3237, 0.4735, 0.9082], ["O", 0.1301, 0.6194, 0.91], ["O", 0.0137, 0.1624, 0.8554], ["O", 0.3514, 0.3147, 0.8636], ["Hf", 0.4947, 0.9428, 0.8804], ["O", 0.4239, 0.7445, 0.861], ["Hf", 0.9958, 0.5598, 0.7184], ["Hf", 0.6709, 0.1496, 0.8318], ["N", 0.453, 0.983, 0.8362], ["N", 0.8113, 0.1498, 0.8034], ["O", 0.1697, 0.3265, 0.803], ["Hf", 0.0046, 0.2934, 0.8265], ["O", 0.6659, 0.3168, 0.9597], ["Hf", 0.6357, 0.0457, 0.723], ["O", 0.7126, 0.8461, 0.9623], ["O", 0.7558, 0.4913, 0.7507], ["O", 0.8162, 0.4792, 0.6946], ["Hf", 0.0115, 0.8637, 0.7686], ["Hf", 0.4858, 0.3795, 0.8314], ["O", 0.1968, 0.3037, 0.6949], ["Hf", 0.1892, 0.3135, 0.8765], ["Mg", 0.8176, 0.8067, 0.9294], ["Hf", 0.2642, 0.9746, 0.8204], ["O", 0.8355, 0.4818, 0.916], ["O", 0.0101, 0.0461, 0.7834], ["Hf", 0.2992, 0.0411, 0.7293], ["O", 0.6508, 0.8383, 0.6375], ["Hf", 0.8306, 0.3263, 0.6647], ["O", 0.9927, 0.3691, 0.6932], ["N", 0.1627, 0.3173, 0.96], ["Hf", 0.1873, 0.001, 0.9056], ["Mg", 0.8052, 0.9875, 0.6592], ["O", 0.1421, 0.816, 0.9608], ["Hf", 0.7863, 0.9762, 0.7747], ["Hf", 0.1906, 0.185, 0.6612], ["Hf", 0.4907, 0.6319, 0.8885], ["Mg", 0.6889, 0.7299, 0.8285], ["Hf", 0.4854, 0.1622, 0.6643], ["N", 0.0022, 0.8257, 0.9078], ["O", 0.6104, 0.8799, 0.7494], ["O", 0.2387, 0.0084, 0.7765], ["Mg", 0.3464, 0.4895, 0.7716], ["N", 0.8632, 0.1298, 0.7414], ["O", 0.5291, 0.5193, 0.6402], ["O", 0.9989, 0.4741, 0.6418], ["N", 0.9369, 0.6032, 0.8593], ["Mg", 0.8443, 0.0108, 0.8727], ["O", 0.543, 0.5775, 0.8521], ["Hf", 0.8219, 0.481, 0.8272], ["N", 0.3291, 0.1441, 0.9574], ["O", 0.1465, 0.6439, 0.6923], ["O", 0.369, 0.995, 0.906], ["O", 0.5276, 0.3713, 0.6908], ["O", 0.8263, 0.1657, 0.6428], ["O", 0.8522, 0.3188, 0.8519], ["O", 0.3245, 0.1842, 0.8162], ["O", 0.7023, 0.6826, 0.696], ["O", 0.1848, 0.9689, 0.8629], ["O", 0.3463, 0.1947, 0.6374], ["O", 0.2274, 0.3157, 0.749], ["Mg", 0.3817, 0.3775, 0.7168], ["O", 0.0896, 0.9567, 0.7317], ["Hf", 0.6659, 0.4868, 0.9325], ["O", 0.2973, 0.1015, 0.6878], ["Hf", 0.6348, 0.331, 0.7229], ["N", 0.4687, 0.9899, 0.6447], ["O", 0.5408, 0.8236, 0.9085], ["O", 0.8288, 0.6546, 0.9578], ["O", 0.3187, 0.6293, 0.7879], ["O", 0.4764, 0.4555, 0.7933], ["Hf", 0.6648, 0.5824, 0.7696], ["Hf", 0.0003, 0.1835, 0.9337], ["Hf", 0.1285, 0.6072, 0.7808], ["O", 0.504, 0.5563, 0.7424], ["O", 0.9639, 0.4595, 0.8026], ["O", 0.7386, 0.5934, 0.8118], ["O", 0.5064, 0.4673, 0.9607], ["N", 0.6267, 0.3124, 0.8312], ["N", 0.1361, 0.4475, 0.857], ["Hf", 0.4961, 0.144, 0.9368], ["O", 0.0452, 0.8498, 0.8162], ["O", 0.0059, 0.5004, 0.9605], ["Mg", 0.8469, 0.2841, 0.7685], ["O", 0.8235, 0.8378, 0.8578], ["Hf", 0.6778, 0.547, 0.6662], ["Hf", 0.3279, 0.3137, 0.9392], ["Hf", 0.2079, 0.5242, 0.6699], ["O", 0.0062, 0.0363, 0.6448], ["O", 0.5233, 0.005, 0.9631], ["O", 0.3512, 0.6614, 0.9606], ["O", 0.2395, 0.7847, 0.8067]]}, "structure_after_r2scan": {"lattice_angstrom": [[9.567, 5.524, 0.0], [-9.567, 5.524, 0.0], [0.0, 0.0, 46.668]], "sites_fractional": [["Ga", 0.9966, 0.4994, 0.6027], ["Ga", 0.1668, 0.8365, 0.5951], ["Ga", 0.9997, 0.007, 0.6035], ["Ga", 0.1682, 0.3404, 0.6013], ["Ga", 0.3303, 0.6669, 0.5995], ["Ga", 0.3353, 0.1746, 0.5982], ["Ga", 0.5031, 0.5055, 0.602], ["Ga", 0.6623, 0.8325, 0.5989], ["Ga", 0.4966, 0.0018, 0.6042], ["Ga", 0.6658, 0.3367, 0.601], ["Ga", 0.8316, 0.667, 0.6023], ["Ga", 0.8321, 0.1695, 0.6026], ["N", 0.1616, 0.6669, 0.5872], ["N", 0.3328, 0.0043, 0.5869], ["N", 0.1642, 0.1699, 0.5876], ["N", 0.3353, 0.5031, 0.587], ["N", 0.4951, 0.8364, 0.5869], ["N", 0.5029, 0.3392, 0.5865], ["N", 0.6691, 0.6703, 0.5865], ["N", 0.834, 0.0033, 0.5883], ["N", 0.6643, 0.1672, 0.5883], ["N", 0.8334, 0.5014, 0.5875], ["N", 0.9998, 0.8396, 0.5889], ["N", 0.9993, 0.3344, 0.5877], ["Ga", 0.1654, 0.6648, 0.545], ["Ga", 0.3355, 0.0017, 0.5449], ["Ga", 0.1654, 0.167, 0.5458], ["Ga", 0.3341, 0.4998, 0.5456], ["Ga", 0.4994, 0.8344, 0.5456], ["Ga", 0.5017, 0.3354, 0.5453], ["Ga", 0.6667, 0.6665, 0.5455], ["Ga", 0.8339, 0.0012, 0.5462], ["Ga", 0.6664, 0.1666, 0.5465], ["Ga", 0.8333, 0.4999, 0.546], ["Ga", 0.9978, 0.8342, 0.5457], ["Ga", 0.9996, 0.333, 0.5461], ["N", 0.0, 0.5, 0.5318], ["N", 0.1667, 0.8333, 0.5318], ["N", 0.0, 0.0, 0.5318], ["N", 0.1667, 0.3333, 0.5318], ["N", 0.3333, 0.6667, 0.5318], ["N", 0.3333, 0.1667, 0.5318], ["N", 0.5, 0.5, 0.5318], ["N", 0.6667, 0.8333, 0.5318], ["N", 0.5, 0.0, 0.5318], ["N", 0.6667, 0.3333, 0.5318], ["N", 0.8333, 0.6667, 0.5318], ["N", 0.8333, 0.1667, 0.5318], ["Ga", 0.0, 0.5, 0.4899], ["Ga", 0.1667, 0.8333, 0.4899], ["Ga", 0.0, 0.0, 0.4899], ["Ga", 0.1667, 0.3333, 0.4899], ["Ga", 0.3333, 0.6667, 0.4899], ["Ga", 0.3333, 0.1667, 0.4899], ["Ga", 0.5, 0.5, 0.4899], ["Ga", 0.6667, 0.8333, 0.4899], ["Ga", 0.5, 0.0, 0.4899], ["Ga", 0.6667, 0.3333, 0.4899], ["Ga", 0.8333, 0.6667, 0.4899], ["Ga", 0.8333, 0.1667, 0.4899], ["N", 0.1667, 0.6667, 0.4762], ["N", 0.3333, 1.0, 0.4762], ["N", 0.1667, 0.1667, 0.4762], ["N", 0.3333, 0.5, 0.4762], ["N", 0.5, 0.8333, 0.4762], ["N", 0.5, 0.3333, 0.4762], ["N", 0.6667, 0.6667, 0.4762], ["N", 0.8333, 1.0, 0.4762], ["N", 0.6667, 0.1667, 0.4762], ["N", 0.8333, 0.5, 0.4762], ["N", 0.0, 0.8333, 0.4762], ["N", 1.0, 0.3333, 0.4762], ["Ga", 0.1667, 0.6667, 0.4343], ["Ga", 0.3333, 1.0, 0.4343], ["Ga", 0.1667, 0.1667, 0.4343], ["Ga", 0.3333, 0.5, 0.4343], ["Ga", 0.5, 0.8333, 0.4343], ["Ga", 0.5, 0.3333, 0.4343], ["Ga", 0.6667, 0.6667, 0.4343], ["Ga", 0.8333, 1.0, 0.4343], ["Ga", 0.6667, 0.1667, 0.4343], ["Ga", 0.8333, 0.5, 0.4343], ["Ga", 0.0, 0.8333, 0.4343], ["Ga", 1.0, 0.3333, 0.4343], ["N", 0.0, 0.5, 0.4205], ["N", 0.1667, 0.8333, 0.4205], ["N", 0.0, 0.0, 0.4205], ["N", 0.1667, 0.3333, 0.4205], ["N", 0.3333, 0.6667, 0.4205], ["N", 0.3333, 0.1667, 0.4205], ["N", 0.5, 0.5, 0.4205], ["N", 0.6667, 0.8333, 0.4205], ["N", 0.5, 0.0, 0.4205], ["N", 0.6667, 0.3333, 0.4205], ["N", 0.8333, 0.6667, 0.4205], ["N", 0.8333, 0.1667, 0.4205], ["Ga", 0.0, 0.5, 0.3786], ["Ga", 0.1667, 0.8333, 0.3786], ["Ga", 0.0, 0.0, 0.3786], ["Ga", 0.1667, 0.3333, 0.3786], ["Ga", 0.3333, 0.6667, 0.3786], ["Ga", 0.3333, 0.1667, 0.3786], ["Ga", 0.5, 0.5, 0.3786], ["Ga", 0.6667, 0.8333, 0.3786], ["Ga", 0.5, 0.0, 0.3786], ["Ga", 0.6667, 0.3333, 0.3786], ["Ga", 0.8333, 0.6667, 0.3786], ["Ga", 0.8333, 0.1667, 0.3786], ["N", 0.1667, 0.6667, 0.3649], ["N", 0.3333, 1.0, 0.3649], ["N", 0.1667, 0.1667, 0.3649], ["N", 0.3333, 0.5, 0.3649], ["N", 0.5, 0.8333, 0.3649], ["N", 0.5, 0.3333, 0.3649], ["N", 0.6667, 0.6667, 0.3649], ["N", 0.8333, 1.0, 0.3649], ["N", 0.6667, 0.1667, 0.3649], ["N", 0.8333, 0.5, 0.3649], ["N", 0.0, 0.8333, 0.3649], ["N", 1.0, 0.3333, 0.3649], ["H", 0.3333, 1.0, 0.343], ["H", 0.1667, 0.1667, 0.343], ["H", 0.3333, 0.5, 0.343], ["H", 0.5, 0.8333, 0.343], ["H", 0.6667, 0.6667, 0.343], ["H", 0.6667, 0.1667, 0.343], ["H", 0.8333, 0.5, 0.343], ["H", 0.0, 0.8333, 0.343], ["H", 1.0, 0.3333, 0.343], ["Ga", 0.0042, 0.5012, 0.9997], ["Ga", 0.1695, 0.8298, 0.9989], ["Ga", 0.0014, 0.9984, 0.0081], ["Ga", 0.168, 0.334, 0.9997], ["Ga", 0.3367, 0.6649, 0.9979], ["Ga", 0.3311, 0.1577, 0.9975], ["Ga", 0.4984, 0.4948, 0.9999], ["Ga", 0.6687, 0.8279, 0.0003], ["Ga", 0.5007, 0.9951, 0.0022], ["Ga", 0.6655, 0.3299, 0.0003], ["Ga", 0.8316, 0.6629, 0.9986], ["Ga", 0.835, 0.1675, 0.001], ["N", 0.1693, 0.6658, 0.0139], ["N", 0.3329, 0.9955, 0.0137], ["N", 0.1695, 0.1651, 0.0141], ["N", 0.3351, 0.4972, 0.0141], ["N", 0.5045, 0.8306, 0.0141], ["N", 0.4975, 0.3263, 0.0135], ["N", 0.667, 0.6616, 0.0134], ["N", 0.8341, 0.9999, 0.0145], ["N", 0.6685, 0.1658, 0.0144], ["N", 0.8335, 0.4985, 0.013], ["N", 0.9984, 0.8287, 0.0134], ["N", 0.0007, 0.3328, 0.014], ["Ga", 0.1677, 0.6665, 0.0551], ["Ga", 0.3329, 0.9997, 0.0553], ["Ga", 0.1698, 0.1692, 0.0561], ["Ga", 0.334, 0.5005, 0.0552], ["Ga", 0.4997, 0.832, 0.0555], ["Ga", 0.4994, 0.3323, 0.0551], ["Ga", 0.6664, 0.6654, 0.0553], ["Ga", 0.8315, 0.0002, 0.0566], ["Ga", 0.6668, 0.1671, 0.0559], ["Ga", 0.8335, 0.4996, 0.0551], ["Ga", 0.9998, 0.8302, 0.056], ["Ga", 0.0006, 0.334, 0.0555], ["N", 0.0, 0.5, 0.0694], ["N", 0.1667, 0.8333, 0.0694], ["N", 0.0, 0.0, 0.0694], ["N", 0.1667, 0.3333, 0.0694], ["N", 0.3333, 0.6667, 0.0694], ["N", 0.3333, 0.1667, 0.0694], ["N", 0.5, 0.5, 0.0694], ["N", 0.6667, 0.8333, 0.0694], ["N", 0.5, 0.0, 0.0694], ["N", 0.6667, 0.3333, 0.0694], ["N", 0.8333, 0.6667, 0.0694], ["N", 0.8333, 0.1667, 0.0694], ["Ga", 0.0, 0.5, 0.1113], ["Ga", 0.1667, 0.8333, 0.1113], ["Ga", 0.0, 0.0, 0.1113], ["Ga", 0.1667, 0.3333, 0.1113], ["Ga", 0.3333, 0.6667, 0.1113], ["Ga", 0.3333, 0.1667, 0.1113], ["Ga", 0.5, 0.5, 0.1113], ["Ga", 0.6667, 0.8333, 0.1113], ["Ga", 0.5, 0.0, 0.1113], ["Ga", 0.6667, 0.3333, 0.1113], ["Ga", 0.8333, 0.6667, 0.1113], ["Ga", 0.8333, 0.1667, 0.1113], ["N", 0.1667, 0.6667, 0.125], ["N", 0.3333, 1.0, 0.125], ["N", 0.1667, 0.1667, 0.125], ["N", 0.3333, 0.5, 0.125], ["N", 0.5, 0.8333, 0.125], ["N", 0.5, 0.3333, 0.125], ["N", 0.6667, 0.6667, 0.125], ["N", 0.8333, 1.0, 0.125], ["N", 0.6667, 0.1667, 0.125], ["N", 0.8333, 0.5, 0.125], ["N", 0.0, 0.8333, 0.125], ["N", 1.0, 0.3333, 0.125], ["Ga", 0.1667, 0.6667, 0.167], ["Ga", 0.3333, 1.0, 0.167], ["Ga", 0.1667, 0.1667, 0.167], ["Ga", 0.3333, 0.5, 0.167], ["Ga", 0.5, 0.8333, 0.167], ["Ga", 0.5, 0.3333, 0.167], ["Ga", 0.6667, 0.6667, 0.167], ["Ga", 0.8333, 1.0, 0.167], ["Ga", 0.6667, 0.1667, 0.167], ["Ga", 0.8333, 0.5, 0.167], ["Ga", 0.0, 0.8333, 0.167], ["Ga", 1.0, 0.3333, 0.167], ["N", 0.0, 0.5, 0.1807], ["N", 0.1667, 0.8333, 0.1807], ["N", 0.0, 0.0, 0.1807], ["N", 0.1667, 0.3333, 0.1807], ["N", 0.3333, 0.6667, 0.1807], ["N", 0.3333, 0.1667, 0.1807], ["N", 0.5, 0.5, 0.1807], ["N", 0.6667, 0.8333, 0.1807], ["N", 0.5, 0.0, 0.1807], ["N", 0.6667, 0.3333, 0.1807], ["N", 0.8333, 0.6667, 0.1807], ["N", 0.8333, 0.1667, 0.1807], ["Ga", 0.0, 0.5, 0.2226], ["Ga", 0.1667, 0.8333, 0.2226], ["Ga", 0.0, 0.0, 0.2226], ["Ga", 0.1667, 0.3333, 0.2226], ["Ga", 0.3333, 0.6667, 0.2226], ["Ga", 0.3333, 0.1667, 0.2226], ["Ga", 0.5, 0.5, 0.2226], ["Ga", 0.6667, 0.8333, 0.2226], ["Ga", 0.5, 0.0, 0.2226], ["Ga", 0.6667, 0.3333, 0.2226], ["Ga", 0.8333, 0.6667, 0.2226], ["Ga", 0.8333, 0.1667, 0.2226], ["N", 0.1667, 0.6667, 0.2363], ["N", 0.3333, 1.0, 0.2363], ["N", 0.1667, 0.1667, 0.2363], ["N", 0.3333, 0.5, 0.2363], ["N", 0.5, 0.8333, 0.2363], ["N", 0.5, 0.3333, 0.2363], ["N", 0.6667, 0.6667, 0.2363], ["N", 0.8333, 1.0, 0.2363], ["N", 0.6667, 0.1667, 0.2363], ["N", 0.8333, 0.5, 0.2363], ["N", 0.0, 0.8333, 0.2363], ["N", 1.0, 0.3333, 0.2363], ["H", 0.3333, 1.0, 0.2582], ["H", 0.1667, 0.1667, 0.2582], ["H", 0.3333, 0.5, 0.2582], ["H", 0.5, 0.8333, 0.2582], ["H", 0.6667, 0.6667, 0.2582], ["H", 0.6667, 0.1667, 0.2582], ["H", 0.8333, 0.5, 0.2582], ["H", 0.0, 0.8333, 0.2582], ["H", 1.0, 0.3333, 0.2582], ["O", 0.0553, 0.7066, 0.7544], ["Hf", 0.4888, 0.8282, 0.6607], ["O", 0.5042, 0.3182, 0.9154], ["N", 0.048, 0.457, 0.748], ["O", 0.8332, 0.162, 0.9604], ["Mg", 0.8399, 0.3368, 0.94], ["Hf", 0.0473, 0.2924, 0.7271], ["O", 0.9926, 0.3297, 0.9109], ["O", 0.6837, 0.04, 0.8643], ["N", 0.1571, 0.1739, 0.9109], ["Hf", 0.4193, 0.7897, 0.8191], ["Hf", 0.9963, 0.4829, 0.8799], ["Mg", 0.1943, 0.5279, 0.9383], ["O", 0.4217, 0.9711, 0.7247], ["N", 0.6452, 0.9257, 0.6908], ["Hf", 0.2095, 0.1996, 0.7834], ["Hf", 0.5769, 0.7404, 0.7151], ["O", 0.662, 0.3323, 0.6415], ["Hf", 0.6572, 0.9696, 0.9387], ["O", 0.4285, 0.2472, 0.7391], ["Hf", 0.013, 0.676, 0.9343], ["N", 0.6494, 0.2032, 0.6921], ["O", 0.651, 0.64, 0.9102], ["N", 0.4005, 0.6476, 0.6905], ["O", 0.6152, 0.8479, 0.8085], ["O", 0.3116, 0.6638, 0.6385], ["O", 0.1882, 0.3515, 0.6407], ["O", 0.6425, 0.1168, 0.9143], ["N", 0.7973, 0.7934, 0.7686], ["O", 0.666, 0.2184, 0.7506], ["Hf", 0.9795, 0.8083, 0.8592], ["O", 0.8408, 0.0002, 0.916], ["O", 0.8376, 0.6602, 0.6404], ["O", 0.3226, 0.4798, 0.9084], ["O", 0.1282, 0.6244, 0.9097], ["O", 0.0119, 0.1687, 0.855], ["O", 0.3493, 0.3307, 0.8634], ["Hf", 0.4913, 0.9452, 0.8799], ["O", 0.4183, 0.7483, 0.8613], ["Hf", 0.9971, 0.5673, 0.7183], ["Hf", 0.6673, 0.1535, 0.8319], ["N", 0.4501, 0.9859, 0.8364], ["N", 0.8085, 0.1563, 0.8031], ["O", 0.1611, 0.3333, 0.8016], ["Hf", 0.0, 0.2987, 0.8263], ["O", 0.6669, 0.3212, 0.9597], ["Hf", 0.6363, 0.0522, 0.7232], ["O", 0.7133, 0.8511, 0.9619], ["O", 0.7541, 0.5022, 0.7499], ["O", 0.8165, 0.4837, 0.694], ["Hf", 0.0108, 0.8697, 0.7687], ["Hf", 0.4845, 0.3873, 0.8311], ["O", 0.2009, 0.3169, 0.694], ["Hf", 0.1841, 0.3213, 0.8768], ["Mg", 0.8153, 0.8099, 0.9285], ["Hf", 0.2621, 0.981, 0.8209], ["O", 0.8344, 0.484, 0.9156], ["O", 0.0095, 0.0519, 0.7823], ["Hf", 0.2975, 0.0452, 0.73], ["O", 0.648, 0.8428, 0.6375], ["Hf", 0.8302, 0.3288, 0.6651], ["O", 0.9927, 0.372, 0.6929], ["N", 0.1635, 0.3204, 0.9599], ["Hf", 0.1874, 0.0039, 0.9067], ["Mg", 0.8037, 0.9899, 0.6598], ["O", 0.1431, 0.8188, 0.9606], ["Hf", 0.7867, 0.9826, 0.7748], ["Hf", 0.191, 0.1892, 0.6616], ["Hf", 0.4888, 0.6364, 0.888], ["Mg", 0.6897, 0.7392, 0.8282], ["Hf", 0.4832, 0.1651, 0.6648], ["N", 0.0006, 0.8294, 0.9081], ["O", 0.6125, 0.8871, 0.7491], ["O", 0.239, 0.0179, 0.7762], ["Mg", 0.3409, 0.4936, 0.771], ["N", 0.862, 0.1362, 0.7409], ["O", 0.53, 0.5217, 0.6399], ["O", 0.9937, 0.4749, 0.6412], ["N", 0.9343, 0.6089, 0.8588], ["Mg", 0.8428, 0.017, 0.8724], ["O", 0.5404, 0.5879, 0.8511], ["Hf", 0.8166, 0.4837, 0.8272], ["N", 0.3281, 0.1471, 0.9569], ["O", 0.1447, 0.6464, 0.6916], ["O", 0.372, 0.0012, 0.9061], ["O", 0.5273, 0.375, 0.6902], ["O", 0.8253, 0.1679, 0.6426], ["O", 0.8476, 0.3255, 0.8516], ["O", 0.3183, 0.1888, 0.8175], ["O", 0.7008, 0.6887, 0.6952], ["O", 0.1852, 0.9708, 0.8639], ["O", 0.3442, 0.1977, 0.6373], ["O", 0.2267, 0.3176, 0.7484], ["Mg", 0.382, 0.3807, 0.7169], ["O", 0.0864, 0.9555, 0.7311], ["Hf", 0.6661, 0.491, 0.9321], ["O", 0.2955, 0.1073, 0.6881], ["Hf", 0.6349, 0.3375, 0.7229], ["N", 0.4652, 0.9938, 0.6441], ["O", 0.5445, 0.8293, 0.908], ["O", 0.827, 0.6554, 0.9579], ["O", 0.3172, 0.6345, 0.7879], ["O", 0.4634, 0.4468, 0.792], ["Hf", 0.6598, 0.5855, 0.7698], ["Hf", 0.0008, 0.1868, 0.9334], ["Hf", 0.1265, 0.6122, 0.7812], ["O", 0.5018, 0.5613, 0.7421], ["O", 0.9579, 0.4645, 0.802], ["O", 0.7246, 0.5892, 0.8123], ["O", 0.5067, 0.4715, 0.9606], ["N", 0.6206, 0.3141, 0.8311], ["N", 0.1325, 0.4549, 0.8562], ["Hf", 0.4974, 0.1481, 0.9366], ["O", 0.0436, 0.8567, 0.8165], ["O", 0.0027, 0.5008, 0.9603], ["Mg", 0.847, 0.2917, 0.7687], ["O", 0.8234, 0.8447, 0.8576], ["Hf", 0.6789, 0.5511, 0.6663], ["Hf", 0.3285, 0.3191, 0.9387], ["Hf", 0.2103, 0.5255, 0.6708], ["O", 0.0076, 0.0402, 0.6445], ["O", 0.5229, 0.0073, 0.9629], ["O", 0.3461, 0.6628, 0.9604], ["O", 0.239, 0.793, 0.806]]}, "definitions": "The barrier for holes is the channel's valence edge less the insulator's, and that for electrons is the insulator's conduction edge less the channel's. By our own rule, the glass's valence edge passes over one filled level for every 20 anions, which in oxides usually puts it 0.2 to 0.7 eV under the highest, and with nitrogen can put it further. Its conduction edge passes over up to as many empty levels that are spread over fewer than ten atoms.", "run_times": ["r²SCAN and HSE06 on the channel's crystal (4 atoms): 11 s on 16 vCPUs (Intel Xeon).", "melt, quench and vibrations of the glass with PET-MAD, 6 runs (105 atoms): 2,338 to 2,415 s each on 4 vCPUs (AMD EPYC).", "r²SCAN relaxation of the glass in the DFT code, 6 runs (105 atoms): 287 to 803 s each on 16 vCPUs (Intel Xeon).", "levels of the glass in the DFT code, once with HSE06 and twice with dielectric-dependent PBE0, 6 runs (105 atoms): 894 to 1,557 s each on 16 vCPUs (Intel Xeon).", "melt and quench of the insulator on the channel with PET-MAD, 10 runs (292 atoms): 609 to 1,694 s each on 16 vCPUs (AMD EPYC, Intel Xeon).", "r²SCAN relaxation of the stack in the DFT code, 10 runs (382 atoms): 491 to 1,454 s each on 16 vCPUs (Intel Xeon)."]}